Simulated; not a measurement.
{"formula": "Mn6(PO4)4·H2O", "space_group": "Cc", "property": "altermagnetism and spin splitting", "method": {"name": "r²SCAN+U (U = 1.7 eV on Mn)", "program": "dft", "known_error": "Its classing of a given order agreed with a second analysis for all 137 antiferromagnets in our tests, and r²SCAN overstated the largest splitting by 40% in the one metal that we set against photoemission (Yang et al., arXiv:2405.12575)."}, "notes": ["These values belong to the calculated collinear order, which may well not be the real one, and another order would have others.", "The remaining notes are on the crystal's structure and ground state.", "In our tests on oxides of divalent Mn or Ni, the gap in r²SCAN with a U was mostly too narrow, by up to 1.8 eV.", "r²SCAN+U can choose the wrong magnetic order, or give one to a crystal that really has none."], "structure": {"cell": {"a": 9.342, "b": 17.477, "c": 8.159, "beta": 92.68}, "sites": [["Mn", "4a", 0, 0.084, 0], ["Mn", "4a", 0.03, 0.4147, 0.0354], ["Mn", "4a", 0.2089, 0.1194, 0.3592], ["Mn", "4a", 0.2547, 0.2976, 0.586], ["Mn", "4a", 0.2947, 0.1877, 0.9322], ["Mn", "4a", 0.357, 0.6276, 0.6222], ["H", "4a", 0.527, 0.0771, 0.8873], ["H", "4a", 0.5107, 0.0748, 0.0751], ["P", "4a", 0.0793, 0.2546, 0.2341], ["P", "4a", 0.1769, 0.0506, 0.6697], ["P", "4a", 0.2515, 0.4687, 0.7699], ["P", "4a", 0.4725, 0.2396, 0.2882], ["O", "4a", 0.0589, 0.0835, 0.5496], ["O", "4a", 0.1011, 0.4971, 0.7115], ["O", "4a", 0.1255, 0.1855, 0.1292], ["O", "4a", 0.1369, 0.2587, 0.7881], ["O", "4a", 0.1386, 0.3307, 0.1725], ["O", "4a", 0.1425, 0.2356, 0.4071], ["O", "4a", 0.149, 0.0355, 0.1883], ["O", "4a", 0.1774, 0.0893, 0.8389], ["O", "4a", 0.2333, 0.4256, 0.9327], ["O", "4a", 0.3127, 0.412, 0.6441], ["O", "4a", 0.3175, 0.0657, 0.584], ["O", "4a", 0.3563, 0.464, 0.297], ["O", "4a", 0.407, 0.2531, 0.1134], ["O", "4a", 0.4149, 0.2392, 0.7354], ["O", "4a", 0.4157, 0.3072, 0.3901], ["O", "4a", 0.4249, 0.161, 0.3524], ["O", "4a", 0.4899, 0.1064, 0.9774]], "relaxed_in": "r²SCAN+U (U = 1.7 eV on Mn)", "starting_structure": "a measured one from the Crystallography Open Database"}, "values": {"is_altermagnet": true, "largest_spin_moment_within_a_sphere_μB": 4.28, "wave_type": "d", "mean_splitting_in_the_top_1_eV_of_filled_states_eV": 0.017, "mean_splitting_in_the_bottom_1_eV_of_empty_states_eV": 0.023, "largest_splitting_in_those_filled_states_eV": 0.089, "is_clearly_below_other_sorts_of_order": false, "best_other_order_less_best_altermagnet_meV_per_magnetic_atom": -0.3}, "ground_state": {"method": "r²SCAN+U", "program": "dft", "energy_above_hull_meV_per_atom": 0, "magnetic_order": "antiferromagnetic"}, "notes_on_the_results": {"notes": ["In the calculated order, spins are opposed in all of the Mn1–Mn4 pairs at 3.19 Å and in all of the Mn2–Mn6 pairs at 3.19 Å. An element's sites are numbered as they come in the structure. The real crystal's pattern can be another.", "It is an altermagnet, of d-wave type. No translation or inversion takes one spin's atoms to the other's, but a glide reflection does. So the two spins' bands are split, with a sign that changes across two surfaces through Γ. Of the orders that were searched, the best that isn't an altermagnet lies 1 meV per Mn higher. That compares the best order of each sort on the structure and k-points of the search's rougher runs, and so leaves out what each gains by relaxing. An order that alternates from cell to cell is no altermagnet. For each of the 5 distinct ways to double the cell, the one that is most like this order was also run, with no atom moved from this order's own relaxed structure. The lowest of those, which alternates across the (010) planes, lies within 0.5 meV per Mn of it, which is too close to rank. The energy that is given for the best other order counts the lowest of the doubled cells too.", "The splittings leave out spin–orbit coupling, and are between each band and the same band of the other spin at its k-point. A mean splitting is over a mesh of 251 k-points that is skewed to keep off the planes where symmetry allows no splitting. The largest splitting found in the top 1 eV of the filled states is 0.089 eV, between −0.25 and −0.17 eV from the valence top, at a point near k = (0.23, 0.55, −0.25). Bands are paired in order of energy, which understates a splitting where they cross. Here k is in the reciprocal axes of the conventional cell."]}, "run_times": {"this_property": ["r²SCAN+U single point with band energies (58 atoms, 64 k-points, bands at 125 k-points, spin-polarised): 9.2 min on 16 vCPUs (AMD EPYC).", "r²SCAN+U single point, 6 runs (spin-polarised): from 73 s (58 atoms, 48 k-points) to 6.6 min (116 atoms, 24 k-points) on 16 vCPUs (AMD EPYC), summing to 20 min.", "Together these used 7.7 vCPU-hours."]}}